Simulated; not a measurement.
{"formula": "Ag2In2TeS3", "space_group": "C2", "property": "lattice thermal conductivity", "of": {"temperature_K": 600}, "method": {"name": "the phonons' Boltzmann equation with three-phonon, four-phonon and isotope scattering, and wave-like tunnelling between branches, on forces from r²SCAN+rVV10", "program": "The DFT code, phono3py 4.13 and FourPhonon 1.3, with our own scripts for the force constants", "known_error": "In our tests near 300 K, some in PBEsol, crystals that were too anharmonic for this method or had imaginary modes came out at 0.3 to 4 times the measured value."}, "notes": ["Te and S are ordered here on sites with like surroundings, over which a real sample may mix them at random. The conductivity is the ordered model's. Scattering by disorder is left out, so the disordered alloy's may be several times lower, above all where it mixes unlike masses.", "Wavevectors q are in the reciprocal axes of the conventional cell.", "The values leave out spin–orbit coupling.", "The remaining notes are on the crystal's structure and ground state.", "r²SCAN+rVV10 puts Cu's and Ag's filled d levels too high, so such a compound's gap is typically 0.6 to 1.1 eV too narrow, and can close."], "caution": "Some of these results are doubtful; see the notes after them.", "values": {"conductivity_W_per_m_K": null}, "structure": {"cell": {"a": 13.012, "b": 5.93, "c": 6.091, "beta": 116.75}, "sites": [["Ag", "4c", 0.1423, 0, 0.8636], ["In", "4c", 0.1276, 0.4635, 0.3885], ["Te", "2a", 0, 0.7439, 0], ["S", "2b", 0, 0.2295, 0.5], ["S", "4c", 0.2488, 0.2185, 0.2667]], "relaxed_in": "r²SCAN+rVV10", "starting_structure": "a calculated one, made by putting other elements into a structure from the Materials Project or the Crystallography Open Database and relaxing it with the learned potential PET-OMat"}, "ground_state": {"method": "r²SCAN+rVV10", "program": "dft", "energy_above_hull_meV_per_atom": 43, "magnetic_order": "none"}, "notes_on_the_results": {"notes": ["The conductivity isn't settled, since in displacements as large as thermal motion's at 600 K the cubic forces are 33.8% of the harmonic ones, and we trust force constants of the lattice at rest only up to 30%. The fitted force constants give no imaginary phonon.", "Its phonons' widths are on average 13.3% of their frequencies, where we trust this perturbation theory only up to 8%. Without four-phonon scattering, whose calculated rates are unsure once they are so high, the mean width would be 6.4%. The solution itself came to 0.35 W/(m K), as a mean over directions. That and the figures below may be far off, and count as no values. In our tests, crystals that were too anharmonic mostly came out at 0.4 to 0.9 times their measured conductivities, but CuI at 4 times. The force constants were fitted to the forces in 178 randomly displaced supercells, with Born charges found by perturbation theory with r²SCAN.", "By direction, the solution came to 0.41 W/(m K) along a, 0.31 along b and 0.38 along c, and its principal values are 0.31, 0.34 and 0.42. The lowest lies along b.", "The heat capacity is 1.55 MJ/(m³ K). In displacements as large as classical thermal motion's, the cubic forces are 34% of the harmonic ones. The strongest bonds set that figure, which says little of a loosely held atom. Over all the modes, most of which carry little heat, the phonons' widths are on average 13.3% of their frequencies, and would be 6.4% without four-phonon scattering. Four-phonon collisions make 45% of the scattering of those that carry the heat.", "Half of the heat is carried by phonons below 28 cm⁻¹, and nine tenths below 86, in a spectrum that reaches 334 and whose widest gap runs from 231 to 266. Half is carried by free paths of over 2.1 nm, in modes that hold 1.2% of the heat capacity. Half is carried by phonons that are faster than 1.4 km/s, and half by those that live longer than 1.6 ps. These medians follow whichever modes still carry the heat, so more scattering can raise them.", "By frequency, in steps of 20 cm⁻¹ from zero, the shares of the heat are 40, 24, 14, 8, 6 and 3%, with 5% above 120. By branch, counted from the lowest at each wavevector, the first 6 carry 30, 20, 8, 6, 6 and 4%, and the other 18 together 26%.", "These are the 8 modes with the largest shares of the heat on this mesh of 1,430 wavevectors, each with its number of equivalent wavevectors, its frequency, speed and lifetime, and their joint share: branch 1 at q = (0, 0, 1/11), ×2, 8 cm⁻¹, 2.0 km/s, 42 ps, 5.2%; branch 1 at q = (1/5, 0, −1/11), ×2, 8 cm⁻¹, 1.7 km/s, 45 ps, 3.8%; branch 2 at q = (0, 1/13, 1/11), ×4, 12 cm⁻¹, 2.3 km/s, 13 ps, 3.2%; branch 1 at q = (1/5, 1/13, 0), ×4, 8 cm⁻¹, 1.4 km/s, 27 ps, 2.5%; branch 1 at q = (1/5, 1/13, −1/11), ×4, 9 cm⁻¹, 1.5 km/s, 17 ps, 1.9%; branch 2 at q = (1/5, 0, −1/11), ×2, 12 cm⁻¹, 2.0 km/s, 14 ps, 1.8%; branch 1 at q = (0, 1/13, 1/11), ×4, 9 cm⁻¹, 1.3 km/s, 18 ps, 1.4%; branch 1 at q = (1/5, 0, 0), ×2, 9 cm⁻¹, 1.9 km/s, 13 ps, 1.4%. The modes nearest Γ also stand for the longer waves that the mesh misses, so their shares, and those of the lowest frequencies, depend on the mesh. The four-phonon rates are sampled at random, so the lifetime and share of a mode that is scattered mostly that way can be far off.", "It would be 58% higher without four-phonon scattering, the same with one isotope of each element, and 1% lower by relaxation times, which treat every collision as resisting the flow. Tunnelling between modes gives 48% of it, or 0.17 W/(m K), which is left out of the shares of the heat above. Our own correction for the longest sound waves, which phono3py's mesh samples poorly, gives 6% of the conductivity. In grains of 100 nm, whose walls scatter every phonon, it is 0.33 W/(m K), or 94% as much. Of the heat in those grains, tunnelling aside, half is carried below 32 cm⁻¹ and nine tenths below 89, and the lowest three branches carry 52%. With the bulk crystal's tunnelling, the conductivity within such a grain is 0.38 W/(m K) along a, 0.30 along b and 0.34 along c. Tunnelling isn't calculated again for the mean values without four-phonon scattering, with one isotope of each element and in grains, but is held at 0.17 W/(m K).", "By the fitted force constants, the lowest optical mode at Γ is 21 cm⁻¹, with 70% of its kinetic energy on Ag, 11% on In and 11% on Te; and the lowest mode of the waves that double the cell, at the zone-boundary point q = (1, 0, 0), is 20 cm⁻¹, with 74% of its kinetic energy on Ag and 21% on Te. Under 40 cm⁻¹ the fit can be off by tens of cm⁻¹, and can hide a weak instability.", "At 600 K its phonons are strongly damped. Heat then also shifts their frequencies, which is left out, and can change the value by a third or more.", "A separate calculation of its harmonic spectrum, by frozen waves, found no imaginary mode at its own wavevectors."]}, "run_times": {"this_property": ["Drawing of randomly displaced supercells: 1 s on 4 vCPUs (Intel Xeon).", "r²SCAN+rVV10 single point, 144 runs: from 7 s (40 atoms, 6 k-points) to 20 s (40 atoms, 16 k-points) on 16 vCPUs, summing to 28 min.", "r²SCAN+rVV10 single point, 38 runs (24 atoms): from 14 s (9 k-points) to 28 s (12 k-points) on 4 vCPUs (AMD EPYC), summing to 12 min.", "r²SCAN DFPT permittivity and Born charges with their ground state (8 atoms, 200 k-points, further k-points of its own for the field's response): 75 s on 16 vCPUs (AMD EPYC).", "phono3py and FourPhonon, phonon Boltzmann transport with three-phonon scattering and randomly sampled four-phonon processes, after a fit of force constants to given forces (8 atoms, 1,430 three-phonon q-points): 5.5 min on 16 vCPUs (AMD EPYC).", "Together these used 10 vCPU-hours."]}}